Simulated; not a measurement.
{"formula": "In2(CN2)3", "space_group": "R-3c", "property": "point defect", "of": {"defect": "Mg on In's site"}, "method": {"name": "HSE06 supercell at one k-point, with the atoms held where r²SCAN left them after a search in PBEsol, and corrected for its size", "program": "VASP 6.6.1, with our DFT code for the band gap and the permittivities, and pydefect 0.10.1 for the correction", "known_error": "Only two deep acceptors' levels were checked, which were 0.06 and 0.13 eV deeper than measured; it binds localised holes less deeply than our study in r²SCAN, by up to 2 eV in the widest gaps."}, "notes": ["Charges from +1 to −1 were calculated, in a supercell of 66 atoms whose images lie 10.3 Å apart. There, at one mean-value k-point, away from Γ, VASP relaxed six defect structures with PBEsol, and then, with r²SCAN, the best at each charge that the defect held. A relaxation stops, often at its first step in the second functional, once it is predicted to gain under 4 meV more in the first or 8 meV in the second, and that gain is counted. One that runs out of steps may have up to 50 meV left. The size correction (after Kumagai and Oba) uses a static permittivity of 6.3 to 14.2 by axis.", "Only the nearest neighbours are listed, so longer bonds may be left out.", "The remaining notes are on the crystal's structure and ground state.", "The gap in r²SCAN is typically 20 to 30% too narrow, by our tests."], "caution": "Some of these results are doubtful; see the notes after them.", "values": {"host_band_gap_eV": 3.37, "stable_charges": [0, -1], "further_charges_may_be_stable": true, "transition_levels": [{"charges": "0/-1", "above_valence_band_eV": null, "below_conduction_band_eV": null}]}, "structure": {"cell": {"a": 6.094, "c": 28.914}, "sites": [["In", "12c", 0, 0, 0.1638], ["C", "18e", 0.303, 0, 0.25], ["N", "36f", 0.0047, 0.3987, 0.9574]], "relaxed_in": "r²SCAN", "starting_structure": "a calculated one from the Alexandria database"}, "ground_state": {"method": "r²SCAN", "program": "our DFT code", "energy_above_hull_meV_per_atom": 0, "magnetic_order": "none"}, "notes_on_the_results": {"notes": ["VASP then ran HSE06 on two of the defect's structures and on the perfect cell, with the atoms held. Those are the states that were stable in r²SCAN or might become so, and the hybrid hasn't tested any other charge. The valence-band top is the perfect cell's highest level, moved by r²SCAN's step from its k-point to the true top, and the gap of 3.4 eV is HSE06's by our DFT code.", "As the Fermi level rises through the gap, the defect's charge goes from 0 to −1. (0/−1) isn't settled: at a charge of 0, the study in r²SCAN, with self-interaction taken out, traps its hole, and the hybrid binds it less than that study does, and by under 0.6 eV if at all, on a structure from that study. It isn't known whether the defect can turn positive.", "Counting from the valence-band top, the study from r²SCAN's energies, in the same gap, has (0/−1) at 0.86 eV. That study's energy at a charge of 0 isn't plain r²SCAN's, whose self-interaction tends to spread a carrier. The trapped hole's energy is taken from its orbital, as calculated in the same structure without that carrier.", "At a charge of −1, it has 6 N at 2.16 to 2.23 Å, where In had 6 N at 2.21 to 2.27 Å.", "With self-interaction taken out, the study in r²SCAN traps a hole 0.86 eV from the valence-band top, at a charge of 0. Methods can differ by half an eV or more on such a carrier, even on one structure.", "These further numbers aren't settled. A state at a charge of 0 isn't counted, since a carrier is bound less than in r²SCAN with its self-interaction taken out. If it is counted, then by HSE06's own states, at 0 and −1, (0/−1) lies 0.40 eV above the valence-band top.", "No starting structure put a second hole into the first one's distortion, so a state with two may lie lower than any here, which would deepen its level or add one.", "HSE06 often makes so wide a gap too narrow, by a few tenths of an eV or, in the widest, by over 2 eV, so levels may lie further from one edge or both than is given, and one just inside the true gap may be missed."]}, "run_times": {"this_property": ["Our DFT code, r²SCAN single point (22 atoms, 32 k-points): 6 s on 4 vCPUs (Intel Xeon Platinum 8375C).", "Our DFT code, HSE06 single point with band energies (22 atoms, 32 k-points, bands at 1 k-point): 28 s on 16 vCPUs (AMD EPYC).", "Our DFT code, r²SCAN single point with band energies (22 atoms, 64 k-points, bands at 4 k-points): 2 s on one H100 GPU.", "Our DFT code, r²SCAN DFPT Γ-point phonons, permittivity and Born charges with their ground state (22 atoms, 49 k-points, further k-points of its own for the field's response): 2.1 min on 4 vCPUs (AMD EPYC).", "pydefect, finite-size charge corrections, 13 runs: 2 to 5 s each on 4 vCPUs, summing to 37 s.", "Its runs, timed or not, include those on the perfect crystal, and the semilocal search for the defect's structures."]}}